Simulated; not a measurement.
{"formula": "Mg2InVN4", "space_group": "Pmn2_1", "property": "piezoelectric response", "method": {"name": "r²SCAN, from the Berry phases and stresses of strained cells, the Born charges and the vibrations at Γ, at 0 K", "program": "dft", "known_error": "In our tests of r²SCAN on three crystals like wurtzite, d₃₃ was 2 to 20% from the measured one, and a soft crystal's coefficients, or those whose electrons' and atoms' parts largely cancel, can be much further off."}, "notes": ["The coefficients are the independent ones of one domain, in Voigt's notation, with x along a and y in the plane of a and b. e is for a held strain, and d for a free crystal. Both change sign in the inverted crystal.", "The remaining notes are on the crystal's structure and ground state.", "The gap in r²SCAN is typically 20 to 30% too narrow, by our tests."], "values": {"largest_longitudinal_e_C_per_m2": 1.1, "largest_longitudinal_d_pC_per_N": 8.8, "largest_shear_d_pC_per_N": 10.8, "size_of_hydrostatic_d_pC_per_N": 1.0, "largest_longitudinal_g_mV_m_per_N": 67.1, "largest_thickness_coupling_k2_percent": 4.6, "largest_shear_thickness_coupling_k2_percent": 6.1, "largest_clamped_film_e31f_C_per_m2": 1.06, "largest_harvesting_figure_GPa": 9.2, "e_C_per_m2": {"e15": 0.21, "e24": 0.31, "e31": 0.53, "e32": 0.42, "e33": -1.1}, "d_pC_per_N": {"d15": 3.1, "d24": 4.9, "d31": 4.5, "d32": 3.3, "d33": -8.8}, "elastic_constants_GPa": {"C11": 239, "C12": 111, "C13": 102, "C22": 229, "C23": 93.8, "C33": 212, "C44": 63.1, "C55": 66.9, "C66": 59.8}}, "structure": {"cell": {"a": 6.659, "b": 5.797, "c": 5.313}, "sites": [["Mg", "4b", 0.2481, 0.1677, 0], ["In", "2a", 0, 0.3444, 0.4987], ["V", "2a", 0, 0.6735, 0.9933], ["N", "2a", 0, 0.3722, 0.0898], ["N", "2a", 0, 0.6846, 0.6562], ["N", "4b", 0.2236, 0.8234, 0.1064]], "relaxed_in": "r²SCAN", "starting_structure": "a calculated one from the Alexandria database"}, "ground_state": {"method": "r²SCAN", "program": "dft", "energy_above_hull_meV_per_atom": 10, "magnetic_order": "none"}, "notes_on_the_results": {"notes": ["The longitudinal e is largest in size along c, at −1.10 C/m². Of that, +0.99 comes from the electrons with the atoms held, and −2.09 from the atoms' shifts.", "A plate's most nearly longitudinal thickness vibration has a coupling k² of up to 4.6%, with the plate's normal along c. Along it, the static permittivity with the cell held is 13.3, and the stiffness against stretching is 212 GPa. A shear thickness vibration's k² is up to 6.1%, with the normal along (x, y, z) = (0.55, 0.00, 0.84). Its motion is along (x, y, z) = (0.82, 0.00, −0.58), with an e of 0.68 C/m² in size and a stiffness at zero field of 62.0 GPa. The static permittivity along that normal is 13.2.", "In a film that its substrate holds in the plane, the transverse coefficient e₃₁,f, which is the charge on its faces for a stretch in the plane, is up to 1.06 C/m² in size, with the film's normal along c. With that normal, e₃₁,f is +1.06 C/m² for a stretch along (x, y, z) = (1.00, 0.00, 0.00), against +0.91 for one across that. Of the +1.06, −0.89 comes from the electrons with the atoms held, and +1.95 from the atoms' shifts. The harvesting figure e₃₁,f²/ε is up to 9.2 GPa, with the normal along c, where the film's relative permittivity is 13.9.", "In size, the largest longitudinal d is 8.8 pC/N, along c. The largest voltage coefficient g of a plate with electrodes on its faces, which is d over the free crystal's permittivity, both along its normal, is 67.1 mV m/N, along c. The largest shear coefficient of any cut is 10.8 pC/N in size, with the field along (x, y, z) = (0.55, 0.00, 0.84), and the shear in a plane that contains the field. The hydrostatic coefficient, which is the polarisation that an equal pressure on all sides gives, is 1.0 pC/N in size. For a field along the polar axis, in whichever sense gives the larger result, the least of the three principal strain coefficients is −4.5 pC/N."]}, "run_times": {"this_property": ["r²SCAN DFPT Γ-point phonons, permittivity and Born charges with their ground state (16 atoms, 72 k-points, further k-points of its own for the field's response): 56 s on 16 vCPUs (Intel Xeon).", "r²SCAN single point with Berry-phase polarisation, 7 runs (16 atoms, 100 k-points): 13 to 43 s each on 4 vCPUs, summing to 2.9 min.", "Together these used 27 vCPU-minutes."]}}